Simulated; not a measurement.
{"material": "amorphous Si₉₂Mg₈ oxide", "family": "silicate glasses and oxynitrides", "design": {"base": "Si", "second": "Mg", "second_percent": 8, "third": null, "third_percent": 0, "fourth": null, "fourth_percent": 0, "nitrogen": 0}, "nominal_atomic_percent": {"Mg": 2.74, "O": 65.75, "Si": 31.51}, "method": "One cell of this glass, which learned potentials quenched from the melt and DFT then relaxed. One cell's values scatter about the glass's. Springs kept the hot anions from pairing. So fast a quench leaves more disorder than a real glass has, and the composition may really crystallise or unmix. VASP then calculated the cells in r²SCAN+rVV10 at one k-point, without spin. A learned potential proposes how the ions follow a strain or a field, and directions in which it slides are pinned. That can leave one cell's modulus a fifth too high. The moduli are Voigt's averages, an upper bound. Neighbours are counted within 1.32 times the cation's usual distance to its three nearest anions, and their means are over the cations. The mean bond length averages each kind of bond's median. The formation energy is from the elements' crystals and molecules, with no correction. The electrons' responses are plain r²SCAN's. The spectrum is of independent electrons on a finer mesh, with the empty bands raised by HSE06's shift. Tauc's line is fitted where α is 30,000 to 200,000 per cm, and no gap is given where it ends well below the cells' lowest transitions. The index is at 633 nm, from ε∞ in a finite field, with that spectrum's dispersion.", "check_against_measurements": {"summary": "Against measurements on dense films and bulk glasses of oxides and oxynitrides, this method's mean error, and its root-mean-square error in a change, were: density 1% low and 5% (45 cases); Young's modulus 18% low and 21% (29 cases); index 1% high and 3% (34 cases); dielectric constant κ 3% low and 37% (76 cases); Tauc gap 13% low and 23% (31 cases, and 1 with no value). Over amorphous materials of all sorts, they were 1% high and 2% for 50 bond lengths, and 1% high and 13% for 53 coordination numbers. No formation energy or thermal conductivity was compared.", "properties": {"density": {"bar": "met", "least_change_taken_as_resolved": "12%"}, "Young's modulus": {"bar": "missed, with an error in a change of 21% (23% among films), against a bar of 11% and 64% for predicting no change", "least_change_taken_as_resolved": "26%"}, "refractive index": {"bar": "missed, with an error in a change of 4.1% among films, against a bar of 3.5% and 19% for predicting no change", "least_change_taken_as_resolved": "7%"}, "dielectric constant κ": {"bar": "missed, with an error in a change of 37% (45% among films), against a bar of 15% and 90% for predicting no change", "least_change_taken_as_resolved": "57%"}, "Tauc gap": {"bar": "missed, with an error in a change of 23%, against a bar of 9% and 39% for predicting no change", "least_change_taken_as_resolved": "26%"}, "mean bond length": {"bar": "missed, with an error in a change of 2.7% among films, against a bar of 2% and 22% for predicting no change", "least_change_taken_as_resolved": "4%"}, "mean coordination number": {"bar": "missed, with an error in a change of 13% (15% among films), against a bar of 10% and 69% for predicting no change", "least_change_taken_as_resolved": "17%"}}}, "atoms_in_the_cell": {"Mg": 2, "O": 66, "Si": 32}, "density_g_per_cm3": 2.157, "youngs_modulus_gpa": 69.779, "mean_coordination": 4.0, "mean_bond_length_angstrom": 1.645, "formation_energy_ev_per_atom": -2.949, "static_dielectric_constant": 3.87, "refractive_index": 1.451, "tauc_gap_ev": 7.213, "bulk_modulus_gpa": 35.906, "shear_modulus_gpa": 29.665, "electronic_dielectric_constant": 2.085, "hse06_gap_between_levels_at_gamma_ev": 5.577, "failures": [], "structure_from_the_learned_potential": {"cubic_cell_side_angstrom": 11.615, "positions_angstrom": {"Mg": [[3.81, 3.59, 6.07], [7.421, 4.71, 1.779]], "O": [[8.998, 10.86, 10.285], [6.559, 2.874, 0.635], [5.994, 5.587, 0.832], [4.247, 8.715, 4.519], [4.19, 2.917, 10.97], [4.493, 0.126, 8.401], [4.584, 9.086, 8.834], [7.902, 3.062, 9.924], [2.698, 4.795, 9.819], [1.573, 11.572, 0.892], [1.625, 8.429, 5.083], [11.012, 6.9, 4.972], [8.766, 10.283, 6.328], [3.73, 2.76, 8.369], [6.811, 5.185, 3.55], [1.436, 6.833, 11.233], [3.383, 10.913, 2.615], [4.686, 1.048, 1.12], [11.355, 2.049, 1.436], [10.616, 10.803, 8.218], [2.82, 6.388, 3.962], [5.137, 0.977, 3.774], [11.046, 9.357, 3.937], [4.071, 10.117, 0.289], [9.282, 4.039, 1.517], [0.073, 0.15, 3.076], [9.973, 4.442, 5.35], [5.678, 8.196, 1.381], [8.544, 3.195, 7.273], [3.117, 3.394, 4.41], [0.564, 5.098, 6.583], [6.075, 7.6, 5.975], [4.707, 1.715, 6.252], [4.966, 7.266, 10.693], [6.869, 9.697, 4.555], [0.563, 4.874, 3.957], [9.025, 1.783, 0.31], [6.709, 9.852, 11.298], [9.849, 5.387, 7.764], [5.198, 6.516, 8.23], [6.894, 0.776, 10.729], [8.758, 1.012, 8.469], [6.466, 3.031, 4.991], [2.818, 7.266, 9.097], [11.531, 3.429, 8.513], [11.014, 11.378, 5.609], [10.922, 3.472, 11.036], [5.948, 10.686, 2.084], [2.196, 4.471, 2.128], [11.085, 8.929, 6.536], [1.922, 9.014, 1.161], [5.324, 10.089, 6.561], [1.05, 6.831, 2.159], [9.089, 11.141, 3.866], [1.686, 2.408, 10.132], [2.125, 1.871, 2.522], [4.396, 3.338, 2.077], [5.176, 5.061, 5.913], [6.779, 10.55, 8.802], [3.52, 7.025, 6.333], [3.525, 6.823, 1.169], [7.117, 0.545, 5.43], [7.632, 5.263, 6.101], [6.329, 2.079, 8.168], [11.025, 1.125, 9.853], [0.469, 5.99, 9.046]], "Si": [[7.895, 2.362, 8.462], [2.953, 3.228, 2.854], [4.779, 0.125, 2.453], [5.589, 9.695, 0.838], [5.627, 9.035, 5.349], [2.031, 7.409, 1.0], [6.592, 4.664, 4.985], [1.856, 6.206, 9.826], [11.409, 4.973, 8.02], [10.136, 2.934, 0.78], [10.357, 10.36, 6.709], [1.661, 5.65, 3.065], [9.881, 0.158, 9.261], [5.902, 1.537, 5.068], [2.709, 10.421, 1.193], [7.368, 10.897, 10.285], [7.622, 2.131, 11.245], [4.834, 1.608, 7.9], [0.068, 2.605, 9.915], [7.964, 10.819, 5.013], [0.871, 1.024, 1.954], [4.933, 2.601, 0.77], [8.983, 4.597, 6.632], [5.094, 6.845, 0.66], [3.032, 7.672, 4.915], [11.319, 5.331, 5.205], [5.313, 10.332, 8.159], [5.04, 6.549, 6.635], [4.403, 7.536, 9.247], [0.001, 8.383, 5.104], [3.053, 3.227, 9.874], [10.723, 10.956, 4.049]]}}, "structure_relaxed_by_dft": {"cubic_cell_side_angstrom": 11.553, "positions_angstrom": {"Mg": [[3.717, 3.597, 6.105], [7.373, 4.725, 1.772]], "O": [[8.974, 10.762, 10.24], [6.564, 2.857, 0.678], [5.905, 5.507, 0.805], [4.224, 8.672, 4.461], [4.205, 2.951, 10.934], [4.435, 0.138, 8.36], [4.573, 9.045, 8.776], [7.903, 3.042, 9.904], [2.687, 4.81, 9.782], [1.579, 11.542, 0.843], [1.6, 8.39, 5.012], [10.953, 6.812, 4.915], [8.727, 10.242, 6.299], [3.706, 2.787, 8.338], [6.74, 5.246, 3.513], [1.375, 6.827, 11.157], [3.351, 10.842, 2.595], [4.654, 1.05, 1.104], [11.343, 2.102, 1.466], [10.605, 10.735, 8.175], [2.795, 6.34, 3.919], [5.091, 0.961, 3.768], [10.941, 9.281, 3.892], [4.047, 10.039, 0.272], [9.229, 4.06, 1.521], [0.09, 0.124, 3.025], [9.909, 4.355, 5.296], [5.629, 8.12, 1.405], [8.456, 3.161, 7.22], [3.081, 3.415, 4.42], [0.571, 5.011, 6.517], [6.04, 7.569, 5.944], [4.7, 1.76, 6.231], [4.898, 7.24, 10.65], [6.845, 9.655, 4.508], [0.555, 4.776, 3.89], [9.024, 1.769, 0.359], [6.678, 9.753, 11.23], [9.791, 5.334, 7.696], [5.15, 6.467, 8.194], [6.892, 0.754, 10.718], [8.751, 1.002, 8.444], [6.457, 3.036, 4.891], [2.773, 7.267, 9.023], [11.481, 3.377, 8.464], [10.993, 11.291, 5.565], [10.875, 3.479, 10.984], [5.919, 10.625, 2.066], [2.21, 4.422, 2.076], [11.013, 8.838, 6.49], [1.87, 8.979, 1.166], [5.292, 10.063, 6.503], [0.992, 6.765, 2.143], [9.042, 11.122, 3.837], [1.702, 2.411, 10.125], [2.161, 1.835, 2.538], [4.426, 3.312, 2.133], [5.132, 5.029, 5.885], [6.748, 10.526, 8.746], [3.484, 7.001, 6.29], [3.456, 6.783, 1.171], [7.082, 0.566, 5.422], [7.583, 5.249, 6.048], [6.295, 2.048, 8.19], [11.001, 1.098, 9.848], [0.452, 5.953, 8.963]], "Si": [[7.865, 2.337, 8.442], [2.962, 3.208, 2.867], [4.745, 0.123, 2.436], [5.561, 9.613, 0.835], [5.598, 9.0, 5.298], [1.965, 7.376, 0.996], [6.53, 4.669, 4.932], [1.82, 6.205, 9.757], [11.345, 4.914, 7.954], [10.107, 2.956, 0.807], [10.322, 10.287, 6.672], [1.65, 5.585, 3.021], [9.866, 0.132, 9.234], [5.873, 1.556, 5.035], [2.685, 10.368, 1.166], [7.344, 10.816, 10.237], [7.622, 2.11, 11.225], [4.802, 1.619, 7.874], [0.088, 2.586, 9.884], [7.926, 10.783, 4.986], [0.894, 1.032, 1.939], [4.937, 2.609, 0.796], [8.916, 4.549, 6.57], [5.024, 6.787, 0.667], [3.007, 7.634, 4.86], [11.256, 5.241, 5.14], [5.281, 10.299, 8.103], [5.002, 6.52, 6.598], [4.362, 7.506, 9.196], [11.532, 8.306, 5.048], [3.054, 3.248, 9.852], [10.668, 10.89, 4.003]]}}, "run_times": ["melt and quench on the learned potential PET-MAD-S 1.6, 6 runs (99 to 102 atoms): 3,268 to 7,168 s each on 4 vCPUs (AMD EPYC, Intel Xeon).", "r²SCAN+rVV10 relaxation in VASP, 6 runs (99 to 102 atoms): 235 to 478 s each on 16 vCPUs (AMD EPYC, Intel Xeon).", "r²SCAN response to a field in VASP, 4 runs (99 to 102 atoms): 782 to 1,574 s each on 16 vCPUs (AMD EPYC, Intel Xeon).", "r²SCAN+rVV10 force constants in VASP, 4 runs (99 to 102 atoms): 446 to 664 s each on 16 vCPUs (AMD EPYC, Intel Xeon).", "r²SCAN+rVV10 elastic constants in VASP, 6 runs (99 to 102 atoms): 618 to 1,216 s each on 16 vCPUs (AMD EPYC, Intel Xeon).", "HSE06 levels in VASP, 4 runs (99 to 102 atoms): 133 to 177 s each on 16 vCPUs (AMD EPYC, Intel Xeon).", "r²SCAN optical spectrum in VASP, 4 runs (99 to 102 atoms): 366 to 615 s each on 16 vCPUs (AMD EPYC, Intel Xeon).", "r²SCAN response to a field in VASP (again, by damped steps, as the Born charges had missed their sum rule), 2 runs (99 to 102 atoms): 1,035 to 1,550 s each on 16 vCPUs (Intel Xeon)."]}